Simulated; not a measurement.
{"series": "Core levels after adsorption of compounds of Mo on bare InP(110)", "what_changes": "the ligands", "about": "These values are gathered from the members' own records, and the series may have further members that aren't given here. A pair of members is compared in the methods that have both. The methods disagree on it if two put it in opposite orders, each by more than any stated margin, and it's otherwise too close to tell if one is within that margin. Signs are counted likewise. A percentage is null where the mean size is within the margin. Agreement between methods doesn't show that they're right.", "quantities": [{"quantity": "Mo 3d5/2 binding energy from the clean face's vacuum level, in eV", "methods_and_checks": ["Plane-wave PAW DFT in VASP 6.6.1, as the difference of total energies with and without a core hole, corrected on a surface for the hole's periodic images. Each functional takes the same structure, which r²SCAN+rVV10 in our DFT code relaxed, mostly from a learned potential's proposal. Each element's binding energies are tied to one measured line, so the functionals' agreement on their size shows little, and it's their changes between members that test them. The runs have a frozen core, and on our test molecules r²SCAN's 2p shifts of Al, Si, P and S were on average 6 to 7% larger than all-electron PySCF's, by up to 0.6 eV, and some metals' were off by as large a share or more. A small shift whose initial- and final-state parts nearly cancel can be off by a larger one. A member with unlike atoms of an element gives the sort that its note names. Unless the quantity names an element, that atom can be of another element from one member to the next, as the one that binds comes first. Outside metals each face has its own zero, its vacuum level, so a change of binding energy between faces includes that of their potentials, and spectra wouldn't show it as it stands. Members can differ in their site and coverage, and their own records have the known errors."], "members": [{"member": "MoO2Cl2", "note": "3d5/2 of Mo in MoO2Cl2, bonded to 2 O and 2 Cl, and to P of the surface; its own record has a doubt; its sort is unchecked against measurements. Its energy was slow to settle, probably as electrons drifted into a level that the hole pulls down, so every functional's value may include some or all of that transfer.", "r²SCAN": 236.31, "HSE06": 237.03, "PBEsol": 235.87}, {"member": "MoF6", "note": "3d5/2 of Mo in MoF6, bonded to 6 F, and to P of the surface; its own record has a doubt; its sort is unchecked against measurements. Its energy was slow to settle, probably as electrons drifted into a level that the hole pulls down, so every functional's value may include some or all of that transfer.", "r²SCAN": 237.84, "HSE06": 238.78, "PBEsol": 237.32}], "agreement": {"margin": 0.1, "all methods": {"on_each_member's_sign": {"agree": 2, "disagree": 0}, "on_each_pair's_order": {"agree": 1, "disagree": 0}}, "HSE06 against r²SCAN": {"on_each_member's_sign": {"agree": 2, "disagree": 0}, "on_each_pair's_order": {"agree": 1, "disagree": 0}, "mean_difference": 0.83, "mean_absolute_difference_as_percent_of_the_mean_size": 0.4, "mean_absolute_difference_in_changes_between_members_as_percent_of_their_mean_size": 14.4}, "PBEsol against r²SCAN": {"on_each_member's_sign": {"agree": 2, "disagree": 0}, "on_each_pair's_order": {"agree": 1, "disagree": 0}, "mean_difference": -0.48, "mean_absolute_difference_as_percent_of_the_mean_size": 0.2, "mean_absolute_difference_in_changes_between_members_as_percent_of_their_mean_size": 5.2}}}, {"quantity": "shift of the named atom's line from the free molecule's, in eV", "methods_and_checks": ["Plane-wave PAW DFT in VASP 6.6.1, as the difference of total energies with and without a core hole, corrected on a surface for the hole's periodic images. Each functional takes the same structure, which r²SCAN+rVV10 in our DFT code relaxed, mostly from a learned potential's proposal. Each element's binding energies are tied to one measured line, so the functionals' agreement on their size shows little, and it's their changes between members that test them. The runs have a frozen core, and on our test molecules r²SCAN's 2p shifts of Al, Si, P and S were on average 6 to 7% larger than all-electron PySCF's, by up to 0.6 eV, and some metals' were off by as large a share or more. A small shift whose initial- and final-state parts nearly cancel can be off by a larger one. A member with unlike atoms of an element gives the sort that its note names. Unless the quantity names an element, that atom can be of another element from one member to the next, as the one that binds comes first. Outside metals each face has its own zero, its vacuum level, so a change of binding energy between faces includes that of their potentials, and spectra wouldn't show it as it stands. Members can differ in their site and coverage, and their own records have the known errors."], "members": [{"member": "MoO2Cl2", "note": "3d5/2 of Mo in MoO2Cl2, bonded to 2 O and 2 Cl, and to P of the surface; counted from free MoO2Cl2's Mo bonded to 2 O and 2 Cl; its own record has a doubt; its sort is unchecked against measurements. Its energy was slow to settle, probably as electrons drifted into a level that the hole pulls down, so every functional's value may include some or all of that transfer.", "r²SCAN": -3.3, "HSE06": -3.24, "PBEsol": -3.27}, {"member": "MoF6", "note": "3d5/2 of Mo in MoF6, bonded to 6 F, and to P of the surface; counted from free MoF6's Mo bonded to 6 F; its own record has a doubt; its sort is unchecked against measurements. Its energy was slow to settle, probably as electrons drifted into a level that the hole pulls down, so every functional's value may include some or all of that transfer.", "r²SCAN": -5.83, "HSE06": -6.05, "PBEsol": -5.59}], "agreement": {"margin": 0.1, "all methods": {"on_each_member's_sign": {"agree": 2, "disagree": 0}, "on_each_pair's_order": {"agree": 1, "disagree": 0}}, "HSE06 against r²SCAN": {"on_each_member's_sign": {"agree": 2, "disagree": 0}, "on_each_pair's_order": {"agree": 1, "disagree": 0}, "mean_difference": -0.08, "mean_absolute_difference_as_percent_of_the_mean_size": 3.1, "mean_absolute_difference_in_changes_between_members_as_percent_of_their_mean_size": 11.1}, "PBEsol against r²SCAN": {"on_each_member's_sign": {"agree": 2, "disagree": 0}, "on_each_pair's_order": {"agree": 1, "disagree": 0}, "mean_difference": 0.135, "mean_absolute_difference_as_percent_of_the_mean_size": 3.0, "mean_absolute_difference_in_changes_between_members_as_percent_of_their_mean_size": 8.3}}}, {"quantity": "shift from the substrate's own line, of a surface atom that the species has changed, in eV", "methods_and_checks": ["Plane-wave PAW DFT in VASP 6.6.1, as the difference of total energies with and without a core hole, corrected on a surface for the hole's periodic images. Each functional takes the same structure, which r²SCAN+rVV10 in our DFT code relaxed, mostly from a learned potential's proposal. Each element's binding energies are tied to one measured line, so the functionals' agreement on their size shows little, and it's their changes between members that test them. The runs have a frozen core, and on our test molecules r²SCAN's 2p shifts of Al, Si, P and S were on average 6 to 7% larger than all-electron PySCF's, by up to 0.6 eV, and some metals' were off by as large a share or more. A small shift whose initial- and final-state parts nearly cancel can be off by a larger one. A member with unlike atoms of an element gives the sort that its note names. Unless the quantity names an element, that atom can be of another element from one member to the next, as the one that binds comes first. Outside metals each face has its own zero, its vacuum level, so a change of binding energy between faces includes that of their potentials, and spectra wouldn't show it as it stands. Members can differ in their site and coverage, and their own records have the known errors."], "members": [{"member": "MoO2Cl2", "note": "3d5/2 of surface In bonded to 3 P, and to O of the species; its sort is unchecked against measurements", "r²SCAN": 0.06, "HSE06": 0.07, "PBEsol": 0.05}, {"member": "MoF6", "note": "2p3/2 of surface P bonded to 3 In, and to Mo of the species; its sort is unchecked against measurements", "r²SCAN": 0.36, "HSE06": 0.46, "PBEsol": 0.31}], "agreement": {"margin": 0.1, "all methods": {"on_each_member's_sign": {"agree": 1, "disagree": 0, "too_close_to_tell": 1}, "on_each_pair's_order": {"agree": 1, "disagree": 0}}, "HSE06 against r²SCAN": {"on_each_member's_sign": {"agree": 1, "disagree": 0, "too_close_to_tell": 1}, "on_each_pair's_order": {"agree": 1, "disagree": 0}, "mean_difference": 0.055, "mean_absolute_difference_as_percent_of_the_mean_size": 26.2, "mean_absolute_difference_in_changes_between_members_as_percent_of_their_mean_size": 30.0}, "PBEsol against r²SCAN": {"on_each_member's_sign": {"agree": 1, "disagree": 0, "too_close_to_tell": 1}, "on_each_pair's_order": {"agree": 1, "disagree": 0}, "mean_difference": -0.03, "mean_absolute_difference_as_percent_of_the_mean_size": 14.3, "mean_absolute_difference_in_changes_between_members_as_percent_of_their_mean_size": 13.3}}}]}